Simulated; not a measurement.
{"formula": "C2H8NNaO6P2", "space_group": "P-1", "property": "point defect", "of": {"defect": "Na vacancy"}, "method": {"name": "r²SCAN+rVV10 supercell at one k-point, searched from several starting structures in PBEsol, corrected for its size, and set against HSE06's band edges", "program": "VASP 6.6.1, with our DFT code for the band edges and the permittivity, and pydefect 0.10.1 for the correction", "known_error": "This sort of defect wasn't checked systematically, but donors' levels deeper than 0.1 eV were 0.4 eV from measured ones on average, and anion vacancies' 0.6 eV, and localised holes were up to 0.8 eV too deep; formation energies were 0.5 eV off for Schottky and Frenkel pairs, nearly all in halides, and a like calculation of neutral oxygen vacancies was 0.8 eV off."}, "notes": ["Charges from +1 to −3 were calculated, in a supercell of 120 atoms whose images lie 10.5 Å apart. There, at one mean-value k-point, away from Γ, VASP relaxed 15 defect structures with PBEsol, and then, with r²SCAN+rVV10, the best at each charge that the defect held. A relaxation stops, often at its first step in the second functional, once it is predicted to gain under 4 meV more in the first or 8 meV in the second, and that gain is counted. One that runs out of steps may have up to 50 meV left. The size correction (after Kumagai and Oba) uses a static permittivity of 3.8 to 5.0 by axis.", "The remaining notes are on the crystal's structure and ground state.", "The gap in r²SCAN+rVV10 is typically 20 to 30% too narrow, by our tests."], "caution": "Some of these results are doubtful; see the notes after them.", "structure": {"cell": {"a": 5.502, "b": 7.965, "c": 8.99, "alpha": 98.56, "beta": 101.96, "gamma": 101.45}, "sites": [["Na", "2i", 0.0506, 0.3711, 0.3499], ["C", "2i", 0.2536, 0.1966, 0.7687], ["C", "2i", 0.3002, 0.2928, 0.9362], ["P", "2i", 0.3483, 0.9878, 0.7675], ["P", "2i", 0.4044, 0.3437, 0.6532], ["O", "2i", 0.1703, 0.8855, 0.8591], ["O", "2i", 0.2413, 0.4721, 0.6332], ["O", "2i", 0.2728, 0.8823, 0.6045], ["O", "2i", 0.3138, 0.5941, 0.2754], ["O", "2i", 0.3485, 0.2223, 0.4852], ["O", "2i", 0.3742, 0.9749, 0.1481], ["N", "2i", 0.028, 0.844, 0.3009], ["H", "2i", 0.0824, 0.8962, 0.4183], ["H", "2i", 0.0983, 0.7314, 0.289], ["H", "2i", 0.1316, 0.9254, 0.2441], ["H", "2i", 0.23, 0.4118, 0.9389], ["H", "2i", 0.2014, 0.2111, 1.0031], ["H", "2i", 0.2473, 0.9162, 0.9757], ["H", "2i", 0.4998, 0.188, 0.4549], ["H", "2i", 0.5033, 0.328, 0.9927]], "relaxed_in": "r²SCAN+rVV10", "starting_structure": "a measured one from the Crystallography Open Database"}, "values": {"host_band_gap_eV": 7.23, "stable_charges": [0, -1], "further_charges_may_be_stable": true, "transition_levels": [{"charges": "0/-1", "above_valence_band_eV": 2.03, "below_conduction_band_eV": 5.2, "kind": "hole localised at the defect"}], "formation_energy_with_fermi_level_at_valence_band_top_eV": {"0": 2.37, "-1": 4.4}, "formation_energy_with_fermi_level_in_mid_gap_eV": 0.78, "growth_for_these_energies": {"chemical_potentials_from_elements_at_0_K_eV": {"Na": -2.72}, "in_equilibrium_with": ["the phases into which the crystal would decompose, in its place", "elemental C", "solid CH₄ from the Materials Project", "solid NaPO₃ from the Materials Project", "solid Na₂HP₃O₉ from the Materials Project"]}, "opposite_growth": {"chemical_potentials_from_elements_at_0_K_eV": {"Na": -2.51}, "in_equilibrium_with": ["the phases into which the crystal would decompose, in its place", "elemental C", "N₂ gas at 1000 K and 1 bar", "solid CH₄ from the Materials Project", "solid NaPO₃ from the Materials Project", "solid (NH₄)₄P₄O₁₂ from the Materials Project"], "adds_to_formation_energy_eV": 0.21}, "unpaired_electrons": {"0": 1, "-1": 0}, "capture_of_a_carrier": {"charge_before": 0, "captures": "electron", "zero_phonon_line_eV": 5.2, "relaxation_energy_eV": 1.87, "mean_phonon_energy_meV": 106, "huang_rhys_factor": 17.7, "classical_barrier_to_nonradiative_capture_eV": 1.48, "emission_peak_if_radiative_eV": 3.33, "emission_width_at_300_K_eV": 1.07}}, "ground_state": {"method": "r²SCAN+rVV10", "program": "our DFT code", "energy_above_hull_meV_per_atom": 82, "magnetic_order": "none"}, "notes_on_the_results": {"notes": ["Aligned by the mean electrostatic potential, HSE06's valence-band top lies 0.71 eV below r²SCAN+rVV10's, and its conduction-band bottom 0.42 eV above r²SCAN+rVV10's, whose gap is 6.10 eV with the supercell's settings. Unless it is said below, a deep level stays put while those edges move, so its depth changes by that edge's shift.", "At the level (0/−1) the hole is localised on a single O (one with 1 Na and 1 P neighbours). Its energy is taken from the orbital that it empties, in the distorted cell with that orbital filled, since r²SCAN would spread it out, and moves with the valence-band top from r²SCAN to HSE06. It isn't known whether the defect can turn positive, since no starting structure put a second hole into the first one's distortion.", "At a charge of −1, its 6 nearest O (at first 2.24 to 2.56 Å away) move by up to 0.4 Å outwards. At a charge of 0 the defect has the localised hole. 68% of its orbital is on one O, with 23% on another O nearby. The first O's bond to P, of 1.48 Å, lengthens by 0.08 Å, and its bond to Na, of 2.36 Å, lengthens by 0.02 Å. The angle between those two bonds opens from 101° to 111°. Another bond of 1.62 Å, between one H and one O, shortens by 0.59 Å. Farther out, one H at 3.29 Å moves most, by 0.53 Å.", "By these energies the crystal can't form from H₂, N₂ and O₂ at 1000 K and 1 bar (−0.71 eV for H, −1.03 eV for N and −1.10 eV for O), so, of the growths that its competing phases allow, the one that needs the least of those gases is taken, whether or not it is the best. These energies put the crystal 82 meV per atom above its competing phases of other formulas, so it is taken as level with them, which narrows the chemical potentials' range or fixes them.", "At a charge of 0 the defect can capture an electron from the conduction-band bottom, which frees 5.20 eV. The atoms then move, by 2.8 amu^½ Å in mass-weighted distance, and give 1.87 eV to phonons, so the emission peaks at 3.33 eV. Of that relaxation, 0.41 eV is the correction for the cell's size, mostly for the ions' polarisation beyond it. The motion and its forces are only those within the cell. By the forces that set off that motion, the phonons' mean energy is 106 meV, and so the Huang–Rhys factor is 18. That makes the band 1.05 eV wide at half its height in the cold, and 1.07 eV at 300 K. The two states' parabolas cross 1.5 eV up, which is the classical barrier to capture without light. Any error in HSE06's gap passes into these energies. Stiff modes rule the phonons' mean energy, so the Huang–Rhys factor is a lower bound. The electron is taken from its band's edge, though by this method it first traps itself in this crystal, by 1.13 eV, which would lower the zero-phonon line by as much. In our tests in GaN, this method's emission peaks were 0.15 to 0.9 eV too low.", "By this method a hole also traps itself in the perfect crystal, by 1.06 eV, so no more than the rest of its depth binds it to the defect.", "With the Fermi level at the valence-band top, the formation energy is 4.02 eV at a charge of +1. By these runs that charge is never stable, and in a larger cell the defect may not keep it.", "With the Fermi level less than 2.83 eV below the conduction-band bottom its energy is below zero, so it would form until it had pushed the Fermi level back. No growth is in equilibrium with so unstable a crystal. Its own atoms' chemical potentials are on average 0.08 eV higher than those that are used, and one element's may be many times that, which would shift the formation energies, but not the levels.", "HSE06 often makes so wide a gap too narrow, by a few tenths of an eV or, in the widest, by over 2 eV, so levels may lie further from one edge or both than is given, and one just inside the true gap may be missed. The edges' error also passes into the formation energies of charged states, and of those with a shallow or localised carrier."]}, "run_times": {"this_property": ["Our DFT code, r²SCAN single point, 2 runs (40 atoms): 6 s (24 k-points) and 15 s (112 k-points) on 16 vCPUs (AMD EPYC).", "Our DFT code, r²SCAN single point with band energies, 2 runs (40 atoms, 24 k-points): 11 s (bands at 15 k-points) and 19 s (bands at 112 k-points) on 16 vCPUs (AMD EPYC).", "Our DFT code, HSE06 single point with band energies (40 atoms, 16 k-points, bands at 1 k-point): 1.8 min on 16 vCPUs (AMD EPYC).", "Our DFT code, r²SCAN single point with band energies (40 atoms, 72 k-points, bands at 4 k-points): 13 s on 16 vCPUs (AMD EPYC).", "Our DFT code, r²SCAN DFPT Γ-point phonons, permittivity and Born charges with their ground state (40 atoms, 24 k-points, further k-points of its own for the field's response): 93 s on 16 vCPUs (AMD EPYC).", "pydefect, finite-size charge corrections, 31 runs: 2 to 6 s each on 4 vCPUs, summing to 97 s.", "Its runs, timed or not, include those on the perfect crystal, and any on an element, but not those behind its hull of competing phases."]}}